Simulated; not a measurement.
{"material": "amorphous Pr₀.₆Zr₀.₄O₁.₀₃N₀.₄₄ on 4H-SiC", "family": "amorphous insulators on GaN and silicon carbide", "design": {"channel": "4H-SiC", "host": "Pr", "guest": "Zr", "share": 0.4, "nitrogen": 0.3}, "what": "one periodic stack of amorphous Pr₀.₆Zr₀.₄O₁.₀₃N₀.₄₄ and 4H-SiC(0001), with two interfaces", "formula": "Pr22Zr15C120H24N20O45Si120", "method": "Quenched from the melt with the learned potential PET-MAD, and partly relaxed in r²SCAN (our DFT code) with the channel's inner planes held. The barriers use this stack's line-up, HSE06 edges for the channel, and dielectric-dependent PBE0 edges for the vibrating glass. The channel is two mirrored halves, whose backs are capped with hydrogen and face each other across a gap.", "check_against_measurements": {"summary": "Barriers for holes were compared with 18 photoemission values from three groups, mostly of simple oxides on GaN. A change of insulator within one group's values was 0.63 eV off, against 1.03 eV for predicting no change, but among the metal oxides alone it was hardly better than predicting no change. Barriers for electrons failed the same check (1.6 eV off, no better than no change), and oxynitrides, the interface's own dipole and the other properties are unchecked.", "properties": {"barrier for holes": {"bar": "missed, with an error in a change of 0.63 eV, where 0.5 was allowed and predicting no change gives 1.03", "least_change_taken_as_resolved": "0.65 eV"}}, "failed": {"barrier for electrons": "an error in a change of 1.63 eV, against a bar of 0.50 and 1.60 for predicting no change"}}, "known_limit": "Against 12 measured cases on GaN and SiC, ten of this method's conduction edges were within about 0.8 eV, as often high as low. MgO's was about 3 eV too low, and that of an oxide of Al and Ti 1.5 eV too high. So a change in the barrier for electrons between insulators was no better than predicting none. Where our DFT code holds a lanthanide's 4f shell in the core, it uses pslibrary's PAW files with an added f projector. That projector was set by agreement with VASP, so a repeat in VASP isn't wholly independent.", "caveats": ["The learned potential treated Pr as La. DFT has Pr with its 4f shell in the core, so the edges leave out any 4f levels.", "By our own rule, a cell is partly crystallised if its cations' strongest Bragg peak is over half a perfect crystal's. Glassy ones have 0.15 to 0.4 of it, and some lie between.", "The hybrid's gaps of these glasses can miss those of real films by about 2 eV either way. Silica's is 9.9 eV against a measured 8.9 (Afanas'ev and Stesmans, 2000), and MgO's barriers on GaN are 2.3 eV for holes and 0.1 for electrons, against a measured 1.2 and 2.8 (Supardan and colleagues, 2019)."], "quench_ps": 13.8, "partly_crystallised": false, "strongest_bragg_peak_of_the_cations": 0.233, "barriers_ev": {"electrons": 0.145, "holes": 0.441}, "r2scan_gap_at_one_k_point_ev": 1.209, "largest_force_left_ev_angstrom": 0.102, "structure_from_learned_potential": {"lattice_angstrom": [[9.228, 5.328, 0.0], [-9.228, 5.328, 0.0], [0.0, 0.0, 46.189]], "sites_fractional": [["Si", 0.9955, 0.5008, 0.5938], ["Si", 0.163, 0.8331, 0.5938], ["Si", 0.9976, 0.9979, 0.5948], ["Si", 0.1598, 0.3335, 0.5954], ["Si", 0.3274, 0.6664, 0.5969], ["Si", 0.3305, 0.1692, 0.5958], ["Si", 0.4958, 0.5027, 0.5942], ["Si", 0.667, 0.8403, 0.5949], ["Si", 0.498, 0.0032, 0.5923], ["Si", 0.6656, 0.333, 0.5888], ["Si", 0.8241, 0.6623, 0.5923], ["Si", 0.8328, 0.1706, 0.5922], ["C", 0.1645, 0.6674, 0.5805], ["C", 0.33, 0.0023, 0.5804], ["C", 0.1642, 0.1673, 0.581], ["C", 0.3288, 0.5012, 0.5813], ["C", 0.4961, 0.8332, 0.5811], ["C", 0.4967, 0.3352, 0.5802], ["C", 0.6613, 0.67, 0.58], ["C", 0.8332, 0.002, 0.5801], ["C", 0.6638, 0.1655, 0.5782], ["C", 0.8317, 0.5005, 0.5784], ["C", 0.9955, 0.8307, 0.5802], ["C", 0.9978, 0.3363, 0.5794], ["Si", 0.1668, 0.6667, 0.5394], ["Si", 0.3323, 0.0004, 0.5392], ["Si", 0.1663, 0.1669, 0.5398], ["Si", 0.3323, 0.5006, 0.5398], ["Si", 0.4988, 0.8324, 0.5395], ["Si", 0.4991, 0.3335, 0.5389], ["Si", 0.6654, 0.6677, 0.5391], ["Si", 0.8336, 0.0001, 0.5392], ["Si", 0.6663, 0.1664, 0.5378], ["Si", 0.8335, 0.5001, 0.5381], ["Si", 0.9994, 0.833, 0.5392], ["Si", 0.0003, 0.3341, 0.5389], ["C", 0.1667, 0.5, 0.5253], ["C", 0.3333, 0.8333, 0.5253], ["C", 0.1667, 1.0, 0.5253], ["C", 0.3333, 0.3333, 0.5253], ["C", 0.5, 0.6667, 0.5253], ["C", 0.5, 0.1667, 0.5253], ["C", 0.6667, 0.5, 0.5253], ["C", 0.8333, 0.8333, 0.5253], ["C", 0.6667, 1.0, 0.5253], ["C", 0.8333, 0.3333, 0.5253], ["C", 0.0, 0.6667, 0.5253], ["C", 0.0, 0.1667, 0.5253], ["Si", 0.1667, 0.5, 0.4843], ["Si", 0.3333, 0.8333, 0.4843], ["Si", 0.1667, 1.0, 0.4843], ["Si", 0.3333, 0.3333, 0.4843], ["Si", 0.5, 0.6667, 0.4843], ["Si", 0.5, 0.1667, 0.4843], ["Si", 0.6667, 0.5, 0.4843], ["Si", 0.8333, 0.8333, 0.4843], ["Si", 0.6667, 1.0, 0.4843], ["Si", 0.8333, 0.3333, 0.4843], ["Si", 0.0, 0.6667, 0.4843], ["Si", 0.0, 0.1667, 0.4843], ["C", 0.1667, 0.6667, 0.4706], ["C", 0.3333, 0.0, 0.4706], ["C", 0.1667, 0.1667, 0.4706], ["C", 0.3333, 0.5, 0.4706], ["C", 0.5, 0.8333, 0.4706], ["C", 0.5, 0.3333, 0.4706], ["C", 0.6667, 0.6667, 0.4706], ["C", 0.8333, 0.0, 0.4706], ["C", 0.6667, 0.1667, 0.4706], ["C", 0.8333, 0.5, 0.4706], ["C", 0.0, 0.8333, 0.4706], ["C", 0.0, 0.3333, 0.4706], ["Si", 0.1667, 0.6667, 0.4298], ["Si", 0.3333, 0.0, 0.4298], ["Si", 0.1667, 0.1667, 0.4298], ["Si", 0.3333, 0.5, 0.4298], ["Si", 0.5, 0.8333, 0.4298], ["Si", 0.5, 0.3333, 0.4298], ["Si", 0.6667, 0.6667, 0.4298], ["Si", 0.8333, 0.0, 0.4298], ["Si", 0.6667, 0.1667, 0.4298], ["Si", 0.8333, 0.5, 0.4298], ["Si", 0.0, 0.8333, 0.4298], ["Si", 0.0, 0.3333, 0.4298], ["C", 1.0, 0.5, 0.4163], ["C", 0.1667, 0.8333, 0.4163], ["C", 0.0, 0.0, 0.4163], ["C", 0.1667, 0.3333, 0.4163], ["C", 0.3333, 0.6667, 0.4163], ["C", 0.3333, 0.1667, 0.4163], ["C", 0.5, 0.5, 0.4163], ["C", 0.6667, 0.8333, 0.4163], ["C", 0.5, 1.0, 0.4163], ["C", 0.6667, 0.3333, 0.4163], ["C", 0.8333, 0.6667, 0.4163], ["C", 0.8333, 0.1667, 0.4163], ["Si", 1.0, 0.5, 0.3753], ["Si", 0.1667, 0.8333, 0.3753], ["Si", 0.0, 0.0, 0.3753], ["Si", 0.1667, 0.3333, 0.3753], ["Si", 0.3333, 0.6667, 0.3753], ["Si", 0.3333, 0.1667, 0.3753], ["Si", 0.5, 0.5, 0.3753], ["Si", 0.6667, 0.8333, 0.3753], ["Si", 0.5, 1.0, 0.3753], ["Si", 0.6667, 0.3333, 0.3753], ["Si", 0.8333, 0.6667, 0.3753], ["Si", 0.8333, 0.1667, 0.3753], ["C", 0.1667, 0.6667, 0.3616], ["C", 0.3333, 0.0, 0.3616], ["C", 0.1667, 0.1667, 0.3616], ["C", 0.3333, 0.5, 0.3616], ["C", 0.5, 0.8333, 0.3616], ["C", 0.5, 0.3333, 0.3616], ["C", 0.6667, 0.6667, 0.3616], ["C", 0.8333, 0.0, 0.3616], ["C", 0.6667, 0.1667, 0.3616], ["C", 0.8333, 0.5, 0.3616], ["C", 0.0, 0.8333, 0.3616], ["C", 0.0, 0.3333, 0.3616], ["H", 0.1667, 0.6667, 0.3384], ["H", 0.3333, 0.0, 0.3384], ["H", 0.1667, 0.1667, 0.3384], ["H", 0.3333, 0.5, 0.3384], ["H", 0.5, 0.8333, 0.3384], ["H", 0.5, 0.3333, 0.3384], ["H", 0.6667, 0.6667, 0.3384], ["H", 0.8333, 0.0, 0.3384], ["H", 0.6667, 0.1667, 0.3384], ["H", 0.8333, 0.5, 0.3384], ["H", 0.0, 0.8333, 0.3384], ["H", 0.0, 0.3333, 0.3384], ["Si", 0.9979, 0.5053, 0.0003], ["Si", 0.1653, 0.8351, 0.9997], ["Si", 0.0046, 0.0047, 0.9998], ["Si", 0.1697, 0.3362, 0.9981], ["Si", 0.3329, 0.6709, 0.9956], ["Si", 0.3337, 0.1677, 0.0037], ["Si", 0.5054, 0.5058, 0.9969], ["Si", 0.6667, 0.8373, 0.9998], ["Si", 0.5025, 0.0058, 0.9983], ["Si", 0.667, 0.3336, 0.0007], ["Si", 0.8362, 0.676, 0.0013], ["Si", 0.8386, 0.1722, 0.9988], ["C", 0.1678, 0.6696, 0.013], ["C", 0.335, 0.0001, 0.0138], ["C", 0.1668, 0.1701, 0.0139], ["C", 0.3365, 0.5045, 0.0114], ["C", 0.4997, 0.837, 0.0119], ["C", 0.5018, 0.3374, 0.0136], ["C", 0.6674, 0.6716, 0.0135], ["C", 0.8358, 0.0034, 0.0129], ["C", 0.6693, 0.1682, 0.0134], ["C", 0.8312, 0.5043, 0.0139], ["C", 0.003, 0.8392, 0.0145], ["C", 0.0032, 0.3384, 0.0129], ["Si", 0.1674, 0.6669, 0.0539], ["Si", 0.3339, 0.9998, 0.0547], ["Si", 0.1667, 0.1674, 0.0548], ["Si", 0.3339, 0.5013, 0.053], ["Si", 0.4995, 0.8336, 0.0536], ["Si", 0.4999, 0.3341, 0.0545], ["Si", 0.6661, 0.6672, 0.0543], ["Si", 0.8336, 0.0005, 0.0541], ["Si", 0.6671, 0.1664, 0.0543], ["Si", 0.8329, 0.5007, 0.0546], ["Si", 0.0005, 0.8344, 0.0548], ["Si", 0.001, 0.3344, 0.054], ["C", 0.1667, 0.5, 0.068], ["C", 0.3333, 0.8333, 0.068], ["C", 0.1667, 1.0, 0.068], ["C", 0.3333, 0.3333, 0.068], ["C", 0.5, 0.6667, 0.068], ["C", 0.5, 0.1667, 0.068], ["C", 0.6667, 0.5, 0.068], ["C", 0.8333, 0.8333, 0.068], ["C", 0.6667, 1.0, 0.068], ["C", 0.8333, 0.3333, 0.068], ["C", 0.0, 0.6667, 0.068], ["C", 0.0, 0.1667, 0.068], ["Si", 0.1667, 0.5, 0.109], ["Si", 0.3333, 0.8333, 0.109], ["Si", 0.1667, 1.0, 0.109], ["Si", 0.3333, 0.3333, 0.109], ["Si", 0.5, 0.6667, 0.109], ["Si", 0.5, 0.1667, 0.109], ["Si", 0.6667, 0.5, 0.109], ["Si", 0.8333, 0.8333, 0.109], ["Si", 0.6667, 1.0, 0.109], ["Si", 0.8333, 0.3333, 0.109], ["Si", 0.0, 0.6667, 0.109], ["Si", 0.0, 0.1667, 0.109], ["C", 0.1667, 0.6667, 0.1227], ["C", 0.3333, 0.0, 0.1227], ["C", 0.1667, 0.1667, 0.1227], ["C", 0.3333, 0.5, 0.1227], ["C", 0.5, 0.8333, 0.1227], ["C", 0.5, 0.3333, 0.1227], ["C", 0.6667, 0.6667, 0.1227], ["C", 0.8333, 0.0, 0.1227], ["C", 0.6667, 0.1667, 0.1227], ["C", 0.8333, 0.5, 0.1227], ["C", 0.0, 0.8333, 0.1227], ["C", 0.0, 0.3333, 0.1227], ["Si", 0.1667, 0.6667, 0.1635], ["Si", 0.3333, 0.0, 0.1635], ["Si", 0.1667, 0.1667, 0.1635], ["Si", 0.3333, 0.5, 0.1635], ["Si", 0.5, 0.8333, 0.1635], ["Si", 0.5, 0.3333, 0.1635], ["Si", 0.6667, 0.6667, 0.1635], ["Si", 0.8333, 0.0, 0.1635], ["Si", 0.6667, 0.1667, 0.1635], ["Si", 0.8333, 0.5, 0.1635], ["Si", 0.0, 0.8333, 0.1635], ["Si", 0.0, 0.3333, 0.1635], ["C", 1.0, 0.5, 0.177], ["C", 0.1667, 0.8333, 0.177], ["C", 0.0, 0.0, 0.177], ["C", 0.1667, 0.3333, 0.177], ["C", 0.3333, 0.6667, 0.177], ["C", 0.3333, 0.1667, 0.177], ["C", 0.5, 0.5, 0.177], ["C", 0.6667, 0.8333, 0.177], ["C", 0.5, 1.0, 0.177], ["C", 0.6667, 0.3333, 0.177], ["C", 0.8333, 0.6667, 0.177], ["C", 0.8333, 0.1667, 0.177], ["Si", 1.0, 0.5, 0.218], ["Si", 0.1667, 0.8333, 0.218], ["Si", 0.0, 0.0, 0.218], ["Si", 0.1667, 0.3333, 0.218], ["Si", 0.3333, 0.6667, 0.218], ["Si", 0.3333, 0.1667, 0.218], ["Si", 0.5, 0.5, 0.218], ["Si", 0.6667, 0.8333, 0.218], ["Si", 0.5, 1.0, 0.218], ["Si", 0.6667, 0.3333, 0.218], ["Si", 0.8333, 0.6667, 0.218], ["Si", 0.8333, 0.1667, 0.218], ["C", 0.1667, 0.6667, 0.2317], ["C", 0.3333, 0.0, 0.2317], ["C", 0.1667, 0.1667, 0.2317], ["C", 0.3333, 0.5, 0.2317], ["C", 0.5, 0.8333, 0.2317], ["C", 0.5, 0.3333, 0.2317], ["C", 0.6667, 0.6667, 0.2317], ["C", 0.8333, 0.0, 0.2317], ["C", 0.6667, 0.1667, 0.2317], ["C", 0.8333, 0.5, 0.2317], ["C", 0.0, 0.8333, 0.2317], ["C", 0.0, 0.3333, 0.2317], ["H", 0.1667, 0.6667, 0.2549], ["H", 0.3333, 0.0, 0.2549], ["H", 0.1667, 0.1667, 0.2549], ["H", 0.3333, 0.5, 0.2549], ["H", 0.5, 0.8333, 0.2549], ["H", 0.5, 0.3333, 0.2549], ["H", 0.6667, 0.6667, 0.2549], ["H", 0.8333, 0.0, 0.2549], ["H", 0.6667, 0.1667, 0.2549], ["H", 0.8333, 0.5, 0.2549], ["H", 0.0, 0.8333, 0.2549], ["H", 0.0, 0.3333, 0.2549], ["N", 0.488, 0.3653, 0.7816], ["N", 0.1756, 0.4991, 0.8298], ["Pr", 0.4402, 0.0015, 0.7912], ["Pr", 0.55, 0.6784, 0.6655], ["O", 0.9862, 0.9201, 0.6943], ["Pr", 0.8275, 0.966, 0.724], ["O", 0.167, 0.3211, 0.9631], ["O", 0.7498, 0.6967, 0.9104], ["N", 0.5932, 0.049, 0.7411], ["N", 0.7333, 0.6725, 0.8001], ["O", 0.851, 0.9317, 0.8373], ["Zr", 0.3533, 0.8718, 0.6558], ["O", 0.9445, 0.3061, 0.7328], ["O", 0.8181, 0.1756, 0.6267], ["Zr", 0.1391, 0.4916, 0.6562], ["O", 0.8486, 0.7019, 0.9661], ["O", 0.6713, 0.8577, 0.6305], ["N", 0.6144, 0.9657, 0.8311], ["O", 0.9631, 0.5514, 0.7917], ["N", 0.5138, 0.8765, 0.6808], ["Zr", 0.7626, 0.2175, 0.76], ["Pr", 0.6967, 0.1492, 0.927], ["O", 0.5413, 0.6821, 0.8504], ["Pr", 0.9991, 0.7977, 0.7962], ["Pr", 0.1987, 0.0128, 0.8561], ["O", 0.9256, 0.443, 0.9061], ["N", 0.3255, 0.056, 0.7498], ["O", 0.2247, 0.0587, 0.9086], ["Pr", 0.4293, 0.5183, 0.8098], ["O", 0.8224, 0.0401, 0.7776], ["Pr", 0.4221, 0.2754, 0.9403], ["N", 0.5245, 0.5055, 0.9604], ["O", 0.4975, 0.4998, 0.6295], ["O", 0.5006, 0.0173, 0.9626], ["O", 0.7999, 0.6343, 0.6267], ["Pr", 0.5943, 0.363, 0.6535], ["Pr", 0.988, 0.5121, 0.8587], ["O", 0.7079, 0.5682, 0.6823], ["O", 0.1538, 0.0733, 0.8037], ["O", 0.8581, 0.0008, 0.9079], ["Zr", 0.6995, 0.0563, 0.6597], ["O", 0.5608, 0.9273, 0.8951], ["Pr", 0.4379, 0.7791, 0.7321], ["Pr", 0.1069, 0.1855, 0.9103], ["O", 0.8682, 0.0935, 0.6832], ["N", 0.2096, 0.3646, 0.7773], ["Pr", 0.9567, 0.7293, 0.6626], ["Zr", 0.8393, 0.8622, 0.9404], ["Pr", 0.4893, 0.6404, 0.9254], ["Zr", 0.6914, 0.8695, 0.8039], ["Zr", 0.7452, 0.996, 0.8672], ["O", 0.1342, 0.1482, 0.7326], ["Zr", 0.4803, 0.114, 0.7118], ["Pr", 0.309, 0.8769, 0.929], ["Pr", 0.7913, 0.5113, 0.9333], ["O", 0.9803, 0.5093, 0.9653], ["Zr", 0.1507, 0.3705, 0.7342], ["N", 0.7646, 0.4126, 0.7479], ["Pr", 0.1369, 0.1586, 0.6634], ["N", 0.8349, 0.2103, 0.8618], ["O", 0.4663, 0.7404, 0.787], ["N", 0.6796, 0.2278, 0.7993], ["O", 0.228, 0.7899, 0.8052], ["O", 0.2297, 0.6872, 0.8947], ["O", 0.2241, 0.4275, 0.6917], ["N", 0.144, 0.337, 0.6321], ["O", 0.5052, 0.0142, 0.6281], ["O", 0.6727, 0.8402, 0.9632], ["Pr", 0.6117, 0.5057, 0.7298], ["O", 0.0127, 0.7517, 0.7416], ["O", 0.3198, 0.4103, 0.912], ["O", 0.1684, 0.8346, 0.6295], ["N", 0.2839, 0.9507, 0.6916], ["O", 0.0239, 0.567, 0.6883], ["O", 0.0096, 0.0071, 0.9639], ["O", 0.4691, 0.2944, 0.7016], ["O", 0.3404, 0.1815, 0.6312], ["O", 0.1313, 0.1863, 0.861], ["Zr", 0.1689, 0.5889, 0.7911], ["O", 0.5942, 0.2805, 0.9103], ["Pr", 0.7536, 0.6676, 0.8567], ["Zr", 0.2772, 0.205, 0.7711], ["N", 0.6132, 0.7298, 0.7208], ["O", 0.9898, 0.5066, 0.6291], ["N", 0.7253, 0.437, 0.8414], ["Zr", 0.7098, 0.4446, 0.7954], ["Pr", 0.1308, 0.4883, 0.9332], ["Pr", 0.0291, 0.2168, 0.8214], ["O", 0.0047, 0.7546, 0.8477], ["O", 0.1625, 0.842, 0.9649], ["O", 0.6591, 0.3212, 0.9655], ["N", 0.3161, 0.6681, 0.6355], ["Pr", 0.3876, 0.7879, 0.8536], ["N", 0.4221, 0.0618, 0.8416], ["O", 0.8446, 0.1753, 0.9638], ["N", 0.3296, 0.6785, 0.9585], ["Zr", 0.6432, 0.2078, 0.8439], ["Zr", 0.9793, 0.5445, 0.7311], ["Zr", 0.1478, 0.9484, 0.723], ["N", 0.1802, 0.5791, 0.7442], ["O", 0.0002, 0.9861, 0.6299], ["O", 0.6324, 0.188, 0.6777]]}, "structure_after_r2scan": {"lattice_angstrom": [[9.228, 5.328, 0.0], [-9.228, 5.328, 0.0], [0.0, 0.0, 46.189]], "sites_fractional": [["Si", 0.9984, 0.4988, 0.5943], ["Si", 0.1625, 0.8297, 0.5944], ["Si", 0.9974, 0.996, 0.5946], ["Si", 0.1596, 0.3287, 0.5954], ["Si", 0.3279, 0.6616, 0.597], ["Si", 0.3273, 0.1638, 0.5959], ["Si", 0.497, 0.5007, 0.595], ["Si", 0.6673, 0.8393, 0.5945], ["Si", 0.4957, 0.9992, 0.5928], ["Si", 0.6657, 0.3326, 0.584], ["Si", 0.8254, 0.6647, 0.593], ["Si", 0.8338, 0.1697, 0.5926], ["C", 0.165, 0.6649, 0.5807], ["C", 0.3293, 0.9993, 0.5807], ["C", 0.1643, 0.1647, 0.5807], ["C", 0.3298, 0.4975, 0.5814], ["C", 0.4959, 0.8314, 0.5812], ["C", 0.4968, 0.3321, 0.5808], ["C", 0.6615, 0.6684, 0.5802], ["C", 0.8333, 0.0017, 0.58], ["C", 0.6631, 0.164, 0.5787], ["C", 0.8328, 0.5003, 0.5793], ["C", 0.9964, 0.8293, 0.5801], ["C", 0.998, 0.3345, 0.5795], ["Si", 0.1671, 0.6661, 0.5396], ["Si", 0.3315, 0.9993, 0.5395], ["Si", 0.1659, 0.1658, 0.5397], ["Si", 0.3326, 0.5004, 0.54], ["Si", 0.4982, 0.8316, 0.5397], ["Si", 0.4984, 0.3329, 0.5383], ["Si", 0.6653, 0.668, 0.5393], ["Si", 0.8341, 0.0003, 0.5393], ["Si", 0.6661, 0.1653, 0.5375], ["Si", 0.8347, 0.5008, 0.5379], ["Si", 0.9995, 0.833, 0.5393], ["Si", 0.0007, 0.3338, 0.5391], ["C", 0.1667, 0.5, 0.5253], ["C", 0.3333, 0.8333, 0.5253], ["C", 0.1667, 1.0, 0.5253], ["C", 0.3333, 0.3333, 0.5253], ["C", 0.5, 0.6667, 0.5253], ["C", 0.5, 0.1667, 0.5253], ["C", 0.6667, 0.5, 0.5253], ["C", 0.8333, 0.8333, 0.5253], ["C", 0.6667, 1.0, 0.5253], ["C", 0.8333, 0.3333, 0.5253], ["C", 0.0, 0.6667, 0.5253], ["C", 0.0, 0.1667, 0.5253], ["Si", 0.1667, 0.5, 0.4843], ["Si", 0.3333, 0.8333, 0.4843], ["Si", 0.1667, 1.0, 0.4843], ["Si", 0.3333, 0.3333, 0.4843], ["Si", 0.5, 0.6667, 0.4843], ["Si", 0.5, 0.1667, 0.4843], ["Si", 0.6667, 0.5, 0.4843], ["Si", 0.8333, 0.8333, 0.4843], ["Si", 0.6667, 1.0, 0.4843], ["Si", 0.8333, 0.3333, 0.4843], ["Si", 0.0, 0.6667, 0.4843], ["Si", 0.0, 0.1667, 0.4843], ["C", 0.1667, 0.6667, 0.4706], ["C", 0.3333, 0.0, 0.4706], ["C", 0.1667, 0.1667, 0.4706], ["C", 0.3333, 0.5, 0.4706], ["C", 0.5, 0.8333, 0.4706], ["C", 0.5, 0.3333, 0.4706], ["C", 0.6667, 0.6667, 0.4706], ["C", 0.8333, 0.0, 0.4706], ["C", 0.6667, 0.1667, 0.4706], ["C", 0.8333, 0.5, 0.4706], ["C", 0.0, 0.8333, 0.4706], ["C", 0.0, 0.3333, 0.4706], ["Si", 0.1667, 0.6667, 0.4298], ["Si", 0.3333, 0.0, 0.4298], ["Si", 0.1667, 0.1667, 0.4298], ["Si", 0.3333, 0.5, 0.4298], ["Si", 0.5, 0.8333, 0.4298], ["Si", 0.5, 0.3333, 0.4298], ["Si", 0.6667, 0.6667, 0.4298], ["Si", 0.8333, 0.0, 0.4298], ["Si", 0.6667, 0.1667, 0.4298], ["Si", 0.8333, 0.5, 0.4298], ["Si", 0.0, 0.8333, 0.4298], ["Si", 0.0, 0.3333, 0.4298], ["C", 1.0, 0.5, 0.4163], ["C", 0.1667, 0.8333, 0.4163], ["C", 0.0, 0.0, 0.4163], ["C", 0.1667, 0.3333, 0.4163], ["C", 0.3333, 0.6667, 0.4163], ["C", 0.3333, 0.1667, 0.4163], ["C", 0.5, 0.5, 0.4163], ["C", 0.6667, 0.8333, 0.4163], ["C", 0.5, 1.0, 0.4163], ["C", 0.6667, 0.3333, 0.4163], ["C", 0.8333, 0.6667, 0.4163], ["C", 0.8333, 0.1667, 0.4163], ["Si", 1.0, 0.5, 0.3753], ["Si", 0.1667, 0.8333, 0.3753], ["Si", 0.0, 0.0, 0.3753], ["Si", 0.1667, 0.3333, 0.3753], ["Si", 0.3333, 0.6667, 0.3753], ["Si", 0.3333, 0.1667, 0.3753], ["Si", 0.5, 0.5, 0.3753], ["Si", 0.6667, 0.8333, 0.3753], ["Si", 0.5, 1.0, 0.3753], ["Si", 0.6667, 0.3333, 0.3753], ["Si", 0.8333, 0.6667, 0.3753], ["Si", 0.8333, 0.1667, 0.3753], ["C", 0.1667, 0.6667, 0.3616], ["C", 0.3333, 0.0, 0.3616], ["C", 0.1667, 0.1667, 0.3616], ["C", 0.3333, 0.5, 0.3616], ["C", 0.5, 0.8333, 0.3616], ["C", 0.5, 0.3333, 0.3616], ["C", 0.6667, 0.6667, 0.3616], ["C", 0.8333, 0.0, 0.3616], ["C", 0.6667, 0.1667, 0.3616], ["C", 0.8333, 0.5, 0.3616], ["C", 0.0, 0.8333, 0.3616], ["C", 0.0, 0.3333, 0.3616], ["H", 0.1667, 0.6667, 0.3384], ["H", 0.3333, 0.0, 0.3384], ["H", 0.1667, 0.1667, 0.3384], ["H", 0.3333, 0.5, 0.3384], ["H", 0.5, 0.8333, 0.3384], ["H", 0.5, 0.3333, 0.3384], ["H", 0.6667, 0.6667, 0.3384], ["H", 0.8333, 0.0, 0.3384], ["H", 0.6667, 0.1667, 0.3384], ["H", 0.8333, 0.5, 0.3384], ["H", 0.0, 0.8333, 0.3384], ["H", 0.0, 0.3333, 0.3384], ["Si", 0.0003, 0.5039, 0.0001], ["Si", 0.1663, 0.8327, 0.9989], ["Si", 0.0036, 0.9997, 0.9996], ["Si", 0.1697, 0.3339, 0.9983], ["Si", 0.3353, 0.6682, 0.9952], ["Si", 0.3336, 0.1655, 0.0096], ["Si", 0.5058, 0.5019, 0.9963], ["Si", 0.6675, 0.8341, 0.9995], ["Si", 0.5061, 0.007, 0.9976], ["Si", 0.6725, 0.3319, 0.001], ["Si", 0.837, 0.6726, 0.0013], ["Si", 0.8391, 0.1693, 0.9986], ["C", 0.1701, 0.6685, 0.0126], ["C", 0.3363, 0.9992, 0.0133], ["C", 0.1668, 0.167, 0.0139], ["C", 0.3376, 0.5018, 0.0112], ["C", 0.5011, 0.8365, 0.0112], ["C", 0.5028, 0.3335, 0.0132], ["C", 0.6672, 0.6681, 0.0133], ["C", 0.8365, 0.0006, 0.0127], ["C", 0.6711, 0.1662, 0.0136], ["C", 0.8335, 0.5028, 0.014], ["C", 0.0043, 0.8364, 0.0142], ["C", 0.0037, 0.3362, 0.0129], ["Si", 0.1674, 0.6665, 0.0535], ["Si", 0.3339, 0.9986, 0.0551], ["Si", 0.1654, 0.1666, 0.0554], ["Si", 0.3342, 0.5015, 0.0528], ["Si", 0.5001, 0.8337, 0.0532], ["Si", 0.5007, 0.3343, 0.0552], ["Si", 0.6658, 0.667, 0.054], ["Si", 0.8333, 0.9995, 0.0539], ["Si", 0.6679, 0.1658, 0.0542], ["Si", 0.8337, 0.5005, 0.0546], ["Si", 0.0003, 0.8334, 0.0545], ["Si", 0.001, 0.3345, 0.0538], ["C", 0.1667, 0.5, 0.068], ["C", 0.3333, 0.8333, 0.068], ["C", 0.1667, 1.0, 0.068], ["C", 0.3333, 0.3333, 0.068], ["C", 0.5, 0.6667, 0.068], ["C", 0.5, 0.1667, 0.068], ["C", 0.6667, 0.5, 0.068], ["C", 0.8333, 0.8333, 0.068], ["C", 0.6667, 1.0, 0.068], ["C", 0.8333, 0.3333, 0.068], ["C", 0.0, 0.6667, 0.068], ["C", 0.0, 0.1667, 0.068], ["Si", 0.1667, 0.5, 0.109], ["Si", 0.3333, 0.8333, 0.109], ["Si", 0.1667, 1.0, 0.109], ["Si", 0.3333, 0.3333, 0.109], ["Si", 0.5, 0.6667, 0.109], ["Si", 0.5, 0.1667, 0.109], ["Si", 0.6667, 0.5, 0.109], ["Si", 0.8333, 0.8333, 0.109], ["Si", 0.6667, 1.0, 0.109], ["Si", 0.8333, 0.3333, 0.109], ["Si", 0.0, 0.6667, 0.109], ["Si", 0.0, 0.1667, 0.109], ["C", 0.1667, 0.6667, 0.1227], ["C", 0.3333, 0.0, 0.1227], ["C", 0.1667, 0.1667, 0.1227], ["C", 0.3333, 0.5, 0.1227], ["C", 0.5, 0.8333, 0.1227], ["C", 0.5, 0.3333, 0.1227], ["C", 0.6667, 0.6667, 0.1227], ["C", 0.8333, 0.0, 0.1227], ["C", 0.6667, 0.1667, 0.1227], ["C", 0.8333, 0.5, 0.1227], ["C", 0.0, 0.8333, 0.1227], ["C", 0.0, 0.3333, 0.1227], ["Si", 0.1667, 0.6667, 0.1635], ["Si", 0.3333, 0.0, 0.1635], ["Si", 0.1667, 0.1667, 0.1635], ["Si", 0.3333, 0.5, 0.1635], ["Si", 0.5, 0.8333, 0.1635], ["Si", 0.5, 0.3333, 0.1635], ["Si", 0.6667, 0.6667, 0.1635], ["Si", 0.8333, 0.0, 0.1635], ["Si", 0.6667, 0.1667, 0.1635], ["Si", 0.8333, 0.5, 0.1635], ["Si", 0.0, 0.8333, 0.1635], ["Si", 0.0, 0.3333, 0.1635], ["C", 1.0, 0.5, 0.177], ["C", 0.1667, 0.8333, 0.177], ["C", 0.0, 0.0, 0.177], ["C", 0.1667, 0.3333, 0.177], ["C", 0.3333, 0.6667, 0.177], ["C", 0.3333, 0.1667, 0.177], ["C", 0.5, 0.5, 0.177], ["C", 0.6667, 0.8333, 0.177], ["C", 0.5, 1.0, 0.177], ["C", 0.6667, 0.3333, 0.177], ["C", 0.8333, 0.6667, 0.177], ["C", 0.8333, 0.1667, 0.177], ["Si", 1.0, 0.5, 0.218], ["Si", 0.1667, 0.8333, 0.218], ["Si", 0.0, 0.0, 0.218], ["Si", 0.1667, 0.3333, 0.218], ["Si", 0.3333, 0.6667, 0.218], ["Si", 0.3333, 0.1667, 0.218], ["Si", 0.5, 0.5, 0.218], ["Si", 0.6667, 0.8333, 0.218], ["Si", 0.5, 1.0, 0.218], ["Si", 0.6667, 0.3333, 0.218], ["Si", 0.8333, 0.6667, 0.218], ["Si", 0.8333, 0.1667, 0.218], ["C", 0.1667, 0.6667, 0.2317], ["C", 0.3333, 0.0, 0.2317], ["C", 0.1667, 0.1667, 0.2317], ["C", 0.3333, 0.5, 0.2317], ["C", 0.5, 0.8333, 0.2317], ["C", 0.5, 0.3333, 0.2317], ["C", 0.6667, 0.6667, 0.2317], ["C", 0.8333, 0.0, 0.2317], ["C", 0.6667, 0.1667, 0.2317], ["C", 0.8333, 0.5, 0.2317], ["C", 0.0, 0.8333, 0.2317], ["C", 0.0, 0.3333, 0.2317], ["H", 0.1667, 0.6667, 0.2549], ["H", 0.3333, 0.0, 0.2549], ["H", 0.1667, 0.1667, 0.2549], ["H", 0.3333, 0.5, 0.2549], ["H", 0.5, 0.8333, 0.2549], ["H", 0.5, 0.3333, 0.2549], ["H", 0.6667, 0.6667, 0.2549], ["H", 0.8333, 0.0, 0.2549], ["H", 0.6667, 0.1667, 0.2549], ["H", 0.8333, 0.5, 0.2549], ["H", 0.0, 0.8333, 0.2549], ["H", 0.0, 0.3333, 0.2549], ["N", 0.4916, 0.3356, 0.7829], ["N", 0.1817, 0.4726, 0.8318], ["Pr", 0.4458, 0.983, 0.7923], ["Pr", 0.5768, 0.6765, 0.6647], ["O", 0.9849, 0.8917, 0.6942], ["Pr", 0.8359, 0.9475, 0.7242], ["O", 0.163, 0.3097, 0.9637], ["O", 0.7588, 0.6881, 0.91], ["N", 0.5936, 0.0217, 0.7424], ["N", 0.7419, 0.6454, 0.8013], ["O", 0.8518, 0.9045, 0.8384], ["Zr", 0.3563, 0.856, 0.6558], ["O", 0.9512, 0.2791, 0.7345], ["O", 0.8151, 0.1778, 0.627], ["Zr", 0.1424, 0.4751, 0.6564], ["O", 0.849, 0.6948, 0.9661], ["O", 0.6731, 0.8581, 0.6301], ["N", 0.6126, 0.931, 0.8304], ["O", 0.9758, 0.5253, 0.7903], ["N", 0.5188, 0.8692, 0.6816], ["Zr", 0.7649, 0.1966, 0.7597], ["Pr", 0.7186, 0.15, 0.9236], ["O", 0.5403, 0.6484, 0.8538], ["Pr", 0.0144, 0.7699, 0.7976], ["Pr", 0.2071, 0.9868, 0.8583], ["O", 0.919, 0.405, 0.9079], ["N", 0.3293, 0.0315, 0.7498], ["O", 0.2477, 0.0457, 0.91], ["Pr", 0.4332, 0.4871, 0.812], ["O", 0.8276, 0.0057, 0.7772], ["Pr", 0.438, 0.2513, 0.9422], ["N", 0.5243, 0.4884, 0.9602], ["O", 0.5006, 0.4906, 0.6301], ["O", 0.5029, 0.0272, 0.9619], ["O", 0.804, 0.6415, 0.6274], ["Pr", 0.5717, 0.3308, 0.6561], ["Pr", 0.9939, 0.4858, 0.8601], ["O", 0.7049, 0.5431, 0.6814], ["O", 0.1598, 0.0395, 0.8046], ["O", 0.8633, 0.9982, 0.9091], ["Zr", 0.7045, 0.0473, 0.6598], ["O", 0.5613, 0.9079, 0.8968], ["Pr", 0.4479, 0.7557, 0.7332], ["Pr", 0.1197, 0.1653, 0.9116], ["O", 0.8725, 0.075, 0.6822], ["N", 0.2101, 0.3348, 0.7794], ["Pr", 0.9604, 0.7014, 0.6635], ["Zr", 0.8389, 0.8534, 0.9404], ["Pr", 0.4932, 0.622, 0.9246], ["Zr", 0.6968, 0.8393, 0.8035], ["Zr", 0.74, 0.9669, 0.8671], ["O", 0.1367, 0.1228, 0.7324], ["Zr", 0.482, 0.083, 0.7121], ["Pr", 0.3239, 0.8597, 0.9289], ["Pr", 0.7997, 0.5048, 0.9338], ["O", 0.9863, 0.5087, 0.9652], ["Zr", 0.1561, 0.3452, 0.7349], ["N", 0.7687, 0.3911, 0.7477], ["Pr", 0.1284, 0.1404, 0.6645], ["N", 0.835, 0.1827, 0.8622], ["O", 0.4724, 0.6994, 0.7872], ["N", 0.6895, 0.2055, 0.7995], ["O", 0.2442, 0.7592, 0.8058], ["O", 0.2215, 0.6659, 0.894], ["O", 0.2116, 0.3906, 0.6911], ["N", 0.1407, 0.323, 0.6319], ["O", 0.5041, 0.0104, 0.6287], ["O", 0.6719, 0.8302, 0.963], ["Pr", 0.6156, 0.4812, 0.7292], ["O", 0.0214, 0.7305, 0.743], ["O", 0.3056, 0.4006, 0.9124], ["O", 0.1686, 0.8275, 0.63], ["N", 0.2843, 0.9314, 0.691], ["O", 0.0287, 0.5498, 0.69], ["O", 0.0097, 0.0005, 0.9637], ["O", 0.4656, 0.2686, 0.702], ["O", 0.3366, 0.1749, 0.6313], ["O", 0.142, 0.1606, 0.8623], ["Zr", 0.1789, 0.5557, 0.7918], ["O", 0.605, 0.2853, 0.9108], ["Pr", 0.7613, 0.6436, 0.8564], ["Zr", 0.2803, 0.1777, 0.7722], ["N", 0.6253, 0.7105, 0.7204], ["O", 0.9949, 0.503, 0.6298], ["N", 0.7352, 0.4156, 0.8415], ["Zr", 0.7155, 0.4241, 0.7954], ["Pr", 0.1344, 0.474, 0.9336], ["Pr", 0.0345, 0.186, 0.8231], ["O", 0.0166, 0.7309, 0.8484], ["O", 0.1742, 0.8469, 0.9643], ["O", 0.668, 0.3208, 0.966], ["N", 0.3184, 0.6554, 0.6357], ["Pr", 0.3837, 0.7489, 0.8529], ["N", 0.4305, 0.0434, 0.842], ["O", 0.8427, 0.1684, 0.9637], ["N", 0.3361, 0.6712, 0.9578], ["Zr", 0.6519, 0.1888, 0.8433], ["Zr", 0.989, 0.525, 0.7331], ["Zr", 0.151, 0.9264, 0.7231], ["N", 0.1925, 0.5547, 0.7444], ["O", 0.9981, 0.9834, 0.6293], ["O", 0.6411, 0.1782, 0.679]]}, "definitions": "The barrier for holes is the channel's valence edge less the insulator's, and that for electrons is the insulator's conduction edge less the channel's. By our own rule, the glass's valence edge passes over one filled level for every 20 anions, which in oxides usually puts it 0.2 to 0.7 eV under the highest, and with nitrogen can put it further. Its conduction edge passes over up to as many empty levels that are spread over fewer than ten atoms.", "run_times": ["r²SCAN and HSE06 on the channel's crystal in our DFT code (8 atoms): 8 s on 16 vCPUs (Intel Xeon).", "melt, quench and vibrations of the glass with PET-MAD, 6 runs (99 atoms): 1,447 to 1,537 s each on 4 vCPUs (AMD EPYC).", "r²SCAN relaxation of the glass in our DFT code, 6 runs (99 atoms): 322 to 1,583 s each on 16 vCPUs (Intel Xeon).", "levels of the glass in our DFT code, once with HSE06 and twice with dielectric-dependent PBE0, 6 runs (99 atoms): 261 to 982 s each on 16 vCPUs (AMD EPYC, Intel Xeon).", "melt and quench of the insulator on the channel with PET-MAD, 10 runs (270 atoms): 1,087 to 1,876 s each on 16 vCPUs (AMD EPYC).", "r²SCAN relaxation of the stack in our DFT code, 10 runs (366 atoms): 332 to 1,128 s each on 16 vCPUs (AMD EPYC, Intel Xeon)."]}